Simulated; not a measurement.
{"reaction": "MoO2(tBu-amd)2 + NH3 → MoO2(NH2)(tBu-amd) + HtBu-amd", "what": "Exchange of tBu-amd in bis(N,N'-di-tert-butylacetamidinato)dioxomolybdenum with NH3, in the gas", "ligands": {"tBu-amd": "N,N'-di-tert-butylacetamidinato", "NH2": "amido"}, "about": "Each species is calculated as one uncharged molecule in vacuum, in its lowest form found, whatever its form in a real solid, liquid or vapour. Molecules are chosen to fill series, and some have never been made.", "series": ["Exchange of X in MoO2X2 with NH3, in the gas"], "method": {"program": "The DFT code, in Gaussian basis sets, with all electrons and scalar relativity (X2C).", "structures": "Shapes, conformers and spins were searched with the learned potential OrbMol-v2. The lowest few of each spin were then relaxed in PBE0-D3(BJ), which also gave the harmonic vibrations. That used x2c-TZVPPall on C and H, and the energies' basis on other atoms.", "energies": "Single points on those structures, each with a search for lower electronic states, in x2c-TZVPPall (quadruple zeta from K on) with added diffuse functions, and with no counterpoise correction. Open shells are unrestricted, and so is a singlet where that lowers it. Each species has the spin that is lowest in ωB97M-V, which is the main method. ωB97M(2) is a double hybrid.", "thermal_terms": "An ideal gas at 1 bar, of rigid rotors with PBE0-D3(BJ)'s unscaled harmonic vibrations. The entropy of modes under about 100 cm⁻¹ is damped by Grimme's formula. Only one conformer counts, so entropies and free energies of floppy molecules are rough. All the methods share these terms, and the spin–orbit shift.", "charges_and_bond_orders": "Intrinsic charges and spin populations come from the DFT code's own form of intrinsic atomic orbitals, and bond orders are Wiberg–Mayer indices in similar orbitals.", "spin_orbit_coupling": "Its shift is that of self-consistent two-component PBE0, in a triple-zeta basis with spin–orbit core potentials on heavy atoms. A light degenerate radical has its first-order lowering instead, and a free F, Cl or Br atom has its hydride's shift plus that lowering (an atom's from the DFT code's built-in PBE atom)."}, "check_against_measurements": "This reaction counts as unchecked, as the check had too few cases like it. On 30 measured exchange enthalpies (nearly all the mean, per ligand, of replacing all of a centre's halides, methyls or hydrides with HF or water), ωB97M-V is off by a mean of 5 kJ/mol (11%), and passes the marks that were set beforehand.", "check_of_the_search": "Of 139 random reactions that were searched again, with 2.5 times the effort and other random starts, 0 of 263 species and 2 of 32 saddles came out over 4 kJ/mol lower. The largest fall in a barrier was 41 kJ/mol (13%). The reaction enthalpies moved by a mean of 0.1 kJ/mol (0.04%). That leaves out 1 whose repeat hadn't ended.", "products_less_reactants": {"enthalpy_at_298_K_kJ_per_mol": {"ωB97M-V": 35.0, "PBE0-D3(BJ)": 20.4, "r²SCAN-D4": 25.4, "ωB97M(2)": 46.9}, "agreement": "The 4 values agree on its sign. They span 26 kJ/mol, or 75% of ωB97M-V's.", "its_parts_kJ_per_mol": {"ωB97M-V electronic energy": 37.8, "spin–orbit shift": -0.1, "PBE0-D3(BJ) zero-point energy": 0.1, "heating to 298 K": -2.8}, "PBE0-D3(BJ)_entropy_at_298_K_J_per_mol_K": 82, "ωB97M-V_Gibbs_energy_at_1_bar_kJ_per_mol": {"298 K": 11, "500 K": -8, "700 K": -27}, "D3(BJ)_dispersion's_part_of_PBE0's_value_kJ_per_mol": 39.0}, "barrier": {"path": "One step, in the reactant's spin, in which one molecule of the co-reactant binds to the centre, and passes a hydrogen to the leaving ligand's donor atom. No other mechanism was searched, and one may be faster. Any complex of the two reactants isn't calculated here. Where a Lewis acid meets a base such as NH3 or H2O, the barrier from their complex can be higher by 100 kJ/mol or more.", "search": "It's the lowest found in 48 tries with the learned potential OrbMol-v2, refined in PBE0-D3(BJ). Only the potential's own saddle, which lies close by, was followed downhill to both sides.", "check_against_measurements": "This kind of step is unchecked, as the check had no such case. A check on 9 measured activation energies (of β-hydride elimination from alkyls of B, Al and Ga, and of the decay of SiH4, Si2H6 and GeH4) missed its marks, as only 5 gave a saddle in PBE0. With ωB97M-V added for such saddles, 9 of the same cases give one, and ωB97M-V is off by a mean of 10 kJ/mol (6.3%), and most on Si2H6, whose saddle lies under its products. Its changes between like molecules are 83% off, and too few are clear for a verdict.", "from_the_separate_reactants_to_the_saddle_without_tunnelling": {"enthalpy_at_298_K_kJ_per_mol": {"ωB97M-V": 80.1, "PBE0-D3(BJ)": 67.2, "r²SCAN-D4": 59.4, "ωB97M(2)": 77.6}, "agreement": "The 4 values agree on its sign. They span 21 kJ/mol, or 26% of ωB97M-V's.", "its_parts_kJ_per_mol": {"ωB97M-V electronic energy": 87.3, "spin–orbit shift": 0.0, "PBE0-D3(BJ) zero-point energy": -0.3, "heating to 298 K": -6.8}, "PBE0-D3(BJ)_entropy_at_298_K_J_per_mol_K": -173, "ωB97M-V_Gibbs_energy_at_1_bar_kJ_per_mol": {"298 K": 132, "500 K": 166, "700 K": 200}, "D3(BJ)_dispersion's_part_of_PBE0's_value_kJ_per_mol": -16.3}, "saddle_in_PBE0-D3(BJ)": {"imaginary_wavenumber_cm⁻¹": 1032, "breaking": [{"bond": "N–H", "length_Å": 1.231, "order": 0.49}, {"bond": "Mo–N", "length_Å": 3.225, "order": 0.02}], "forming": [{"bond": "N–H", "length_Å": 1.343, "order": 0.38}, {"bond": "Mo–N", "length_Å": 2.151, "order": 0.51}], "moving_hydrogen's_intrinsic_charge_e": 0.29, "centre's_intrinsic_charge_e": 1.7, "atoms_Å": "Mo 0.000 0.000 0.000; O -1.001 -0.643 -1.190; O -0.013 1.656 -0.339; C -0.429 -3.160 -3.545; C 1.023 -2.838 -3.188; C 1.468 -1.669 -4.067; C 1.929 -4.034 -3.478; N 1.215 -2.372 -1.817; C 0.756 -2.858 -0.704; C -0.015 -4.151 -0.643; N 0.866 -2.094 0.416; C 1.405 -2.732 1.641; C 2.219 -4.003 1.355; C 2.402 -1.755 2.259; C 0.322 -3.029 2.676; H -1.093 -2.380 -3.166; H -0.532 -3.201 -4.631; H -0.756 -4.122 -3.154; H 0.823 -0.804 -3.903; H 2.496 -1.383 -3.833; H 1.419 -1.939 -5.123; H 1.861 -4.314 -4.531; H 1.656 -4.906 -2.883; H 2.968 -3.784 -3.255; H -0.177 -4.470 0.379; H 0.447 -4.957 -1.210; H -0.998 -3.950 -1.071; H 2.927 -3.826 0.542; H 1.617 -4.872 1.100; H 2.792 -4.262 2.247; H 3.233 -1.576 1.571; H 2.813 -2.163 3.185; H 1.911 -0.812 2.478; H -0.227 -2.118 2.909; H -0.393 -3.769 2.314; H 0.765 -3.415 3.597; C 2.546 1.867 1.840; C 1.271 1.851 2.683; C 1.682 1.591 4.136; C 0.622 3.229 2.518; N 0.427 0.770 2.158; C -0.820 0.532 2.476; C -1.525 1.074 3.681; N -1.410 -0.250 1.556; C -2.773 -0.811 1.587; C -2.801 -2.072 0.724; C -3.745 0.212 1.001; C -3.237 -1.247 2.982; H 3.069 0.912 1.898; H 2.305 2.079 0.799; H 3.221 2.644 2.203; H 0.839 1.598 4.825; H 2.383 2.361 4.463; H 2.177 0.623 4.222; H 1.341 4.008 2.780; H -0.256 3.374 3.145; H 0.325 3.365 1.478; H -0.973 1.894 4.121; H -1.623 0.293 4.435; H -2.522 1.424 3.424; H -3.806 -2.497 0.743; H -2.531 -1.856 -0.305; H -2.105 -2.813 1.115; H -3.446 0.469 -0.016; H -3.763 1.130 1.592; H -4.759 -0.194 0.973; H -3.530 -0.421 3.625; H -2.466 -1.832 3.486; H -4.112 -1.888 2.868; N 1.911 -0.078 -0.984; H 1.704 -1.149 -1.554; H 2.665 -0.250 -0.332; H 2.133 0.737 -1.542"}}, "rates": {"method": "Transition-state theory for this one path, with no tunnelling or recrossing, for a free precursor molecule in 100 Pa of the co-reactant. It's capped where the step or its reverse would outrun the collisions of hard spheres 5 Å across. Where the two bind by over about 90 kJ/mol, most of the precursor can be held as their complex, and reacts more slowly than this. It's the forward rate alone, in the high-pressure limit, so a small molecule at a reactor's pressure can be far slower, and a surface far faster. The rates aren't checked against measurements, and an error of 10 kJ/mol changes one 8-fold at 300 °C. The methods share their entropies, whose error can be tenfold too, and isn't in the spread.", "200 °C": {"log10_of_the_rate_per_s": {"ωB97M-V": -7.8, "PBE0-D3(BJ)": -6.4, "r²SCAN-D4": -5.6, "ωB97M(2)": -7.6}, "spread_across_methods_in_powers_of_ten": 2.3, "in_ωB97M-V": {"set_by": "the saddle", "ΔH_kJ_per_mol": 80, "log10_of_the_prefactor_of_exp(−ΔH/RT)_per_s": 1.0}}, "300 °C": {"log10_of_the_rate_per_s": {"ωB97M-V": -6.2, "PBE0-D3(BJ)": -5.0, "r²SCAN-D4": -4.3, "ωB97M(2)": -6.0}, "spread_across_methods_in_powers_of_ten": 1.9, "in_ωB97M-V": {"set_by": "the saddle", "ΔH_kJ_per_mol": 81, "log10_of_the_prefactor_of_exp(−ΔH/RT)_per_s": 1.2}}, "400 °C": {"log10_of_the_rate_per_s": {"ωB97M-V": -5.0, "PBE0-D3(BJ)": -4.0, "r²SCAN-D4": -3.4, "ωB97M(2)": -4.8}, "spread_across_methods_in_powers_of_ten": 1.6, "in_ωB97M-V": {"set_by": "the saddle", "ΔH_kJ_per_mol": 82, "log10_of_the_prefactor_of_exp(−ΔH/RT)_per_s": 1.3}}}, "species": [{"species": "MoO2(tBu-amd)2", "name": "bis(N,N'-di-tert-butylacetamidinato)dioxomolybdenum", "formula": "C20H42MoN4O2", "spin": "singlet", "starts_relaxed": {"by the learned potential": 48, "by DFT, until clearly higher": 2}, "in_PBE0-D3(BJ)": {"bonds_to_the_centre": [{"ligand": "O", "count": 2, "distances_Å": {"Mo–O": 1.684}, "bond_order": 1.8, "relaxed_force_constant_N_per_m": 775, "ligand's_intrinsic_charge_e": -0.55}, {"ligand": "tBu-amd", "count": 2, "binds": "by 2 of its 2 possible donor atoms", "distances_Å": {"Mo–N": [2.115, 2.303]}, "sum_of_those_bonds'_orders": 0.87, "ligand's_intrinsic_charge_e": -0.3}], "angles_degrees": {"N–Mo–N": [59, 80, 97, 98, 151], "N–Mo–O": [91, 92, 96, 101, 152], "O–Mo–O": [107]}, "centre's_charge_e": {"intrinsic": 1.7, "Bader": 2.64}, "dipole_moment_D": 4.08, "highest_filled_level_eV": -5.9, "orbital_gap_eV": 4.42, "zero_point_energy_kJ_per_mol": 1599.4, "entropy_at_298_K_J_per_mol_K": 835, "strongest_harmonic_infrared_bands_[cm⁻¹,km/mol]": [[1233, 306], [1267, 176], [1441, 310], [1617, 513], [3139, 297]], "atoms_Å": "Mo 0.000 0.000 0.000; O -0.748 1.054 -1.080; O 1.662 0.195 -0.192; C 0.766 -2.160 -3.295; C -0.572 -2.005 -2.567; C -1.483 -3.215 -2.814; C -1.284 -0.804 -3.182; N -0.343 -1.753 -1.132; C 0.111 -2.649 -0.232; C 0.347 -4.096 -0.538; N 0.305 -2.086 0.928; C 0.865 -2.694 2.131; C 2.347 -3.028 1.945; C 0.770 -1.653 3.241; C 0.059 -3.911 2.595; H 1.335 -3.026 -2.955; H 0.600 -2.271 -4.368; H 1.379 -1.273 -3.131; H -1.010 -4.172 -2.610; H -2.386 -3.140 -2.208; H -1.783 -3.224 -3.863; H -1.499 -1.021 -4.229; H -0.677 0.096 -3.132; H -2.226 -0.597 -2.674; H 1.057 -4.528 0.156; H 0.726 -4.234 -1.544; H -0.591 -4.648 -0.452; H 2.881 -2.137 1.611; H 2.518 -3.814 1.210; H 2.781 -3.360 2.891; H 1.335 -0.762 2.976; H 1.169 -2.059 4.172; H -0.268 -1.359 3.402; H -0.995 -3.644 2.686; H 0.136 -4.766 1.926; H 0.413 -4.231 3.577; C 2.112 2.044 1.930; C 0.664 2.187 2.387; C 0.693 2.141 3.921; C 0.160 3.541 1.882; N -0.140 1.097 1.804; C -1.425 0.814 2.097; C -2.197 1.481 3.194; N -1.888 -0.118 1.313; C -3.243 -0.662 1.280; C -3.240 -1.811 0.279; C -4.246 0.379 0.775; C -3.664 -1.252 2.629; H 2.523 1.073 2.209; H 2.209 2.146 0.852; H 2.710 2.822 2.408; H -0.243 2.435 4.388; H 1.461 2.827 4.281; H 0.951 1.139 4.266; H 0.801 4.344 2.253; H -0.860 3.759 2.199; H 0.181 3.558 0.792; H -1.949 2.535 3.271; H -1.960 1.009 4.149; H -3.264 1.394 3.029; H -4.234 -2.259 0.219; H -2.957 -1.454 -0.709; H -2.526 -2.578 0.580; H -3.908 0.772 -0.186; H -4.368 1.222 1.455; H -5.227 -0.080 0.636; H -3.798 -0.505 3.409; H -2.913 -1.967 2.969; H -4.612 -1.783 2.518"}}, {"species": "NH3", "name": "ammonia", "formula": "H3N", "smiles": "N", "spin": "singlet"}, {"species": "MoO2(NH2)(tBu-amd)", "name": "amido(N,N'-di-tert-butylacetamidinato)dioxomolybdenum", "formula": "C10H23MoN3O2", "spin": "singlet", "starts_relaxed": {"by the learned potential": 32, "by DFT, until clearly higher": 3}, "in_PBE0-D3(BJ)": {"bonds_to_the_centre": [{"ligand": "O", "count": 2, "distances_Å": {"Mo–O": 1.686}, "bond_order": 1.73, "relaxed_force_constant_N_per_m": 782, "ligand's_intrinsic_charge_e": -0.59}, {"ligand": "NH2", "count": 1, "distances_Å": {"Mo–N": 1.942}, "bond_order": 0.94, "relaxed_force_constant_N_per_m": 344, "ligand's_intrinsic_charge_e": -0.28}, {"ligand": "tBu-amd", "count": 1, "binds": "by 2 of its 2 possible donor atoms", "distances_Å": {"Mo–N": [2.064, 2.324]}, "sum_of_those_bonds'_orders": 0.9, "ligand's_intrinsic_charge_e": -0.28}], "angles_degrees": {"N–Mo–N": [60, 86, 119], "N–Mo–O": [89, 98, 101, 113, 115, 158], "O–Mo–O": [109]}, "centre's_charge_e": {"intrinsic": 1.71, "Bader": 2.62}, "dipole_moment_D": 4.89, "highest_filled_level_eV": -6.57, "orbital_gap_eV": 4.91, "zero_point_energy_kJ_per_mol": 875.6, "entropy_at_298_K_J_per_mol_K": 602, "strongest_harmonic_infrared_bands_[cm⁻¹,km/mol]": [[990, 221], [1019, 158], [1233, 167], [1419, 283], [1624, 262]], "atoms_Å": "Mo 0.000 0.000 0.000; O -0.197 -1.557 -0.617; O 0.256 1.066 -1.280; N -1.618 0.810 0.705; H -2.116 1.530 0.205; H -2.186 0.361 1.404; C 3.576 1.555 2.097; C 3.031 0.941 0.804; C 4.059 0.026 0.137; C 2.761 2.104 -0.146; N 1.765 0.224 1.047; C 1.507 -0.648 2.059; C 2.567 -1.225 2.947; N 0.240 -0.933 2.115; C -0.392 -2.033 2.845; C 0.046 -3.391 2.291; C -0.160 -1.938 4.354; C -1.895 -1.903 2.606; H 4.400 2.227 1.853; H 3.956 0.823 2.805; H 2.798 2.142 2.589; H 3.653 -0.367 -0.796; H 4.966 0.587 -0.095; H 4.344 -0.822 0.760; H 2.428 1.762 -1.122; H 3.681 2.677 -0.275; H 1.995 2.768 0.258; H 2.604 -0.669 3.886; H 2.337 -2.259 3.183; H 3.546 -1.187 2.486; H -0.143 -3.427 1.218; H 1.105 -3.591 2.454; H -0.517 -4.192 2.775; H -0.810 -2.648 4.868; H -0.405 -0.935 4.709; H 0.863 -2.164 4.647; H -2.427 -2.723 3.090; H -2.119 -1.935 1.539; H -2.270 -0.967 3.029"}}, {"species": "HtBu-amd", "name": "N,N'-di-tert-butylacetamidine", "formula": "C10H22N2", "smiles": "CC(=NC(C)(C)C)NC(C)(C)C", "spin": "singlet"}], "run_times": ["search over shapes, conformers and spins, with the learned potential OrbMol-v2, 4 runs (4 to 69 atoms): 11 to 1,258 s each on 4 vCPUs (AMD EPYC).", "PBE0-D3(BJ) relaxations and vibrations, in the DFT code (69 atoms): 118 s on one H200.", "single points in four functionals, with PBE0's charges and bond orders, in the DFT code (69 atoms): 60 s on one H200.", "PBE0-D3(BJ) relaxations and vibrations, in the DFT code (4 atoms): 7 s on 4 vCPUs (AMD EPYC).", "single points in four functionals, with PBE0's charges and bond orders, in the DFT code (4 atoms): 15 s on 4 vCPUs (AMD EPYC).", "PBE0-D3(BJ) relaxations and vibrations, in the DFT code, 2 runs (34 to 39 atoms): 141 to 1,145 s each on 16 vCPUs (AMD EPYC).", "single points in four functionals, with PBE0's charges and bond orders, in the DFT code, 2 runs (34 to 39 atoms): 140 to 300 s each on 16 vCPUs (AMD EPYC).", "PBE0 single points without and with spin–orbit coupling, in the DFT code, 2 runs (69 to 73 atoms): 76 to 87 s each on 32 vCPUs (AMD EPYC, Intel Xeon).", "PBE0 single points without and with spin–orbit coupling, in the DFT code (4 atoms): 3 s on 4 vCPUs (AMD EPYC).", "PBE0 single points without and with spin–orbit coupling, in the DFT code (39 atoms): 47 s on 16 vCPUs (AMD EPYC).", "PBE0 single points without and with spin–orbit coupling, in the DFT code (34 atoms): 24 s on 8 vCPUs (AMD EPYC).", "search for the saddle point, with the learned potential OrbMol-v2 (73 atoms): 8,109 s on 4 vCPUs (AMD EPYC).", "PBE0-D3(BJ) saddle search and vibrations, in the DFT code (73 atoms): 75 s on one H100.", "single points in four functionals, with PBE0's charges and bond orders, in the DFT code (73 atoms): 66 s on one H100."]}